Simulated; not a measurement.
{"formula": "Sn3(PO4)F3", "space_group": "R3", "property": "Mössbauer parameters", "of": {"nucleus": "119Sn"}, "method": {"name": "r²SCAN", "program": "dft", "known_error": "In our tests its isomer shifts missed 27 measured ones by 0.12 mm/s on average, and its splittings were typically a quarter off, and too large for tin(II)."}, "notes": ["The parameters are for atoms at rest. Velocities are for the γ ray of 23.87 keV. The splitting has the sign of eQVzz, for the excited level's tabulated quadrupole moment Q of −132 mb (Stone, IAEA, INDC(NDS)-0833, 2021).", "The isomer shift is against CaSnO₃ or SnO₂, from the density at the nucleus by a straight line that is fitted to the measured shifts of 27 sites. How well it ranks similar crystals hasn't been tested.", "Spin–orbit coupling is left out, which can move the gradients at and beside Sn. In our tests it moved some heavy elements' by next to nothing, and Bi's in Bi₂Se₃ by over half.", "The remaining notes are on the crystal's structure and ground state.", "The gap in r²SCAN is typically 20 to 30% too narrow, by our tests."], "values": {"sites": {"Sn": {"isomer_shift_mm_per_s": 3.39, "quadrupole_splitting_mm_per_s": 2.12, "Vzz_1e21_V_per_m2": -25.2, "asymmetry": 0.33, "Vzz_axis": "at 48° to its shortest bond (to F)"}}}, "structure": {"cell": {"a": 11.956, "c": 4.64}, "sites": [["Sn", "9b", 0.0962, 0.5487, 0], ["P", "3a", 0, 0, 0.8362], ["O", "3a", 0, 0, 0.5008], ["O", "9b", 0.0554, 0.1405, 0.9357], ["F", "9b", 0.1316, 0.3967, 0.0546]], "relaxed_in": "r²SCAN", "starting_structure": "a calculated one from the Open Quantum Materials Database"}, "ground_state": {"method": "r²SCAN", "program": "dft", "energy_above_hull_meV_per_atom": 0, "magnetic_order": "none"}, "notes_on_the_results": {"notes": ["By Löwdin's projections, Sn's valence shell holds 1.76 s and 1.19 p electrons, of which the p orbital along the axis of Vzz holds 0.57 electrons, and the two across it 0.31 each on average. These counts move charge from anions to cations, so they compare only between sites with like neighbours, and to about 0.03 electron. In our tests such counts followed large changes of a gradient, but not always those of about 10%. In a few test crystals an s electron was worth about +3.6 mm/s of shift, and a p electron −0.4.", "The remaining notes are on the crystal's structure and ground state.", "The crystal's relaxation began in space group P1 with 11 atoms in the primitive cell, and ended within 0.03 Å of the higher symmetry of space group R3."]}, "run_times": {"this_property": ["r²SCAN single point with electric field gradients (11 atoms, 200 k-points): 7 s on 16 vCPUs (AMD EPYC).", "r²SCAN single point (11 atoms, 200 k-points): 20 s on 16 vCPUs (Intel Xeon).", "Together these used 7.2 vCPU-minutes."]}}